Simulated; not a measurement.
{"material": "LiZn", "space_group": "Fd-3m (227)", "method": "Plane-wave PAW DFT in our DFT code, on a perfect, fully ordered crystal, which may really be disordered, or stable only at another pressure or temperature. The main method, r²SCAN, relaxed it at 0 K within its space group, and searched its primitive cell for a lower electronic or magnetic state. Its Fermi surface is in r²SCAN, PBEsol, LAK (the meta-GGA of Lebeda, Aschebrock and Kümmel) and HSE06, all from that structure and any moments, with no further search. Spin–orbit coupling is left out unless it's named. The interpolated bands were cut into sheets at a row of energies, for a thermal mean at 295 K, and Chambers's formula was summed over the electrons' semiclassical orbits on them, without magnetic breakdown. Except in any section on phonons, the scattering isn't calculated. Every state is assumed to have either the same mean free path λ or the same relaxation time, whose size then cancels from the weak-field Hall coefficient.", "definitions": "The Hall tensor R is that of E = (R B) × J, and is negative for electrons. Its mean is a third of its trace. The Hall density is 1/|eR|, from that mean, and counts the carriers only for a single round pocket. ρλ is the resistivity times an equal path, and its mean is that of the mean conductivity. The Hall mobility is the size of the mean R over the mean resistivity, so in an anisotropic metal it mixes directions. It's left out where the anisotropy is extreme, or puts it above the mobility for every choice of axes. The ballistic conductance is per area of the named plane. x lies along a, y in the plane of a and b, and z at right angles to both.", "tests": "Our tests, as shares of a Hall tensor's largest component (or of 0.5e-10 m³/C, if that is more), for assumed scattering: in the main method, finer meshes and sheets moved about 4,000 metals' tensors at 0 K by a median 0.3%, about one in 100 by over 10%, and the worst by 56%. Our own sum over the triangles stands in for the orbits where the usual sheets failed, where ρλ differs over tenfold between directions, or where the tensors at 0 and 295 K lie very far apart. In PBEsol, VASP with BoltzTraP2 repeated 131 cells of up to 8 atoms within a median 2.5% for equal paths and 5% for equal times, though a tenth were over about 20% off, and the worst 73%. The finer settings moved the mean transverse magnetoresistance at 100 T nm by a median 0.3% of itself and up to 20%, where it's over 0.001%. HSE06's k-mesh is twice as coarse as the others', and neither it nor the phonons' meshes were tested.", "lab_check": "Our Hall coefficients missed their lab check, which was fixed beforehand for equal paths. In 15 nonmagnetic compounds at room temperature, two of them silicides and none an aluminide, the main method's differed from the measured ones by a median 59%, with one sign wrong, and 5 of 14 elements' signs were wrong too. For equal times the compounds' differed by 57%, with no sign wrong. With the phonons' own scattering they differed by 39%, with no sign wrong, in the 14 that gave a value. Most of the measurements are of films or were read off figures, and three doubtful ones were left out. Other studies of three of our worst misses, which we looked for only afterwards, differ from those used by up to tenfold and lie nearer to ours, so these figures may overstate our errors up to twofold.", "series": ["Crystals in Fd-3m with 2 Li and 2 X in the primitive cell: Hall coefficients"], "doubts": ["Some of these results are doubtful; see the notes after them."], "with_the_phonons'_scattering": {"method": "The linearised Boltzmann equation was solved at 295 K, at each functional's own 0 K lattice and without spin–orbit coupling, with harmonic phonons and their couplings from density-functional perturbation theory. It leaves out thermal expansion, anharmonicity, defects and all other scattering. The mean free path is ρλ over the resistivity, averaged over three axes.", "by_method": {"r²SCAN": {"Hall_coefficient_1e-10_m3_C": 1.1, "resistivity_uohm_cm": 7.27, "mean_free_path_nm": 11.7, "Hall_mobility_cm2_V_s": 15.0, "cell_lengths_A": [6.097, 6.097, 6.097]}, "PBEsol": {"Hall_coefficient_1e-10_m3_C": 1.08, "resistivity_uohm_cm": 7.07, "mean_free_path_nm": 11.8, "Hall_mobility_cm2_V_s": 15.0, "cell_lengths_A": [6.056, 6.056, 6.056]}, "RPBE": {"Hall_coefficient_1e-10_m3_C": 1.18, "resistivity_uohm_cm": 8.87, "mean_free_path_nm": 10.2, "Hall_mobility_cm2_V_s": 13.0, "cell_lengths_A": [6.267, 6.267, 6.267]}}, "the_resistivity's_lab_check": "This method missed its lab check. At room temperature the main method differed from the measured phonon-limited resistivities of 10 compounds by a factor of 1.6 on average (7 too low). Studies of one compound can differ by 70%. It differed from 16 less certain values, most of which include defects' resistance, by a factor of 1.9 on average (15 too low)."}, "Hall_coefficient_at_295_K_for_assumed_scattering_1e-10_m3_C": {"r²SCAN": {"equal_mean_free_paths": 0.508, "equal_relaxation_times": 0.912}, "PBEsol": {"equal_mean_free_paths": 0.505, "equal_relaxation_times": 0.935}, "LAK": {"equal_mean_free_paths": 0.522, "equal_relaxation_times": 0.816}, "HSE06": {"equal_mean_free_paths": 0.514, "equal_relaxation_times": 0.827}}, "its_mean_for_equal_paths": {"sign": "All 4 methods with a value have it positive, though they share that assumption.", "range_across_methods_1e-10_m3_C": 0.017, "as_percent_of_their_mean_size": 3.3}, "from_that_mean": {"r²SCAN": {"sign": "as of holes", "Hall_density_1e22_per_cm3": 12.3, "Hall_density_per_atom": 1.74, "Hall_mobility_for_each_nm_of_path_cm2_V_s": 0.6}, "PBEsol": {"sign": "as of holes", "Hall_density_1e22_per_cm3": 12.3, "Hall_density_per_atom": 1.75, "Hall_mobility_for_each_nm_of_path_cm2_V_s": 0.595}, "LAK": {"sign": "as of holes", "Hall_density_1e22_per_cm3": 12.0, "Hall_density_per_atom": 1.69, "Hall_mobility_for_each_nm_of_path_cm2_V_s": 0.621}, "HSE06": {"sign": "as of holes", "Hall_density_1e22_per_cm3": 12.2, "Hall_density_per_atom": 1.72, "Hall_mobility_for_each_nm_of_path_cm2_V_s": 0.611}}, "by_band_in_r²SCAN_for_equal_paths": {"about": "The bands near the Fermi level, upwards in energy, but for those with next to no part. Two that a screw axis sticks together on a face of the zone count as one.", "bands": [{"percent_of_the_conductivity": 12.8, "part_of_the_mean_Hall_coefficient_1e-10_m3_C": 0.407}, {"percent_of_the_conductivity": 43.9, "part_of_the_mean_Hall_coefficient_1e-10_m3_C": 0.388}, {"percent_of_the_conductivity": 43.3, "part_of_the_mean_Hall_coefficient_1e-10_m3_C": -0.287}]}, "magnetoresistance": {"about": "The rise of the resistivity in a field, in % and to no finer than 0.001, for equal paths. It depends only on the field times the path. A mean is over fields and currents along x, y and z. These values have no lab check.", "transverse_mean": {"r²SCAN": {"100 T nm": 0.44, "1000 T nm": 17.0}, "PBEsol": {"100 T nm": 0.43, "1000 T nm": 17.0}, "LAK": {"100 T nm": 0.45, "1000 T nm": 17.0}, "HSE06": {"100 T nm": 0.46, "1000 T nm": 17.0}}, "longitudinal_mean": {"r²SCAN": {"100 T nm": 0.29, "1000 T nm": 9.0}, "PBEsol": {"100 T nm": 0.29, "1000 T nm": 9.0}, "LAK": {"100 T nm": 0.28, "1000 T nm": 8.8}, "HSE06": {"100 T nm": 0.28, "1000 T nm": 8.9}}}, "Fermi_surface": {"r²SCAN": {"rho_lambda_1e-16_ohm_m2": 8.48, "mean_speed_1e5_m_s": 11.3, "ballistic_conductance_1e15_S_m2": {"(001)": 0.893, "(110)": 0.867, "(111)": 0.895}}, "PBEsol": {"rho_lambda_1e-16_ohm_m2": 8.49, "mean_speed_1e5_m_s": 10.7, "ballistic_conductance_1e15_S_m2": {"(001)": 0.892, "(110)": 0.866, "(111)": 0.893}}, "LAK": {"rho_lambda_1e-16_ohm_m2": 8.41, "mean_speed_1e5_m_s": 11.6, "ballistic_conductance_1e15_S_m2": {"(001)": 0.899, "(110)": 0.874, "(111)": 0.903}}, "HSE06": {"rho_lambda_1e-16_ohm_m2": 8.41, "mean_speed_1e5_m_s": 12.4, "ballistic_conductance_1e15_S_m2": {"(001)": 0.899, "(110)": 0.874, "(111)": 0.903}}}, "at_0_K": {"Hall_coefficient_1e-10_m3_C": {"r²SCAN": {"equal_mean_free_paths": 0.508, "equal_relaxation_times": 0.912}}, "largest_change_of_a_component_with_finer_meshes_and_sheets_in_r²SCAN": {"equal_mean_free_paths": {"1e-10_m3_C": 0.001, "percent_of_the_largest_component": 0.1}, "equal_relaxation_times": {"1e-10_m3_C": 0.001, "percent_of_the_largest_component": 0.1}}}, "copper_calculated_likewise": {"Hall_coefficient_at_295_K_1e-10_m3_C": {"with_the_phonons'_scattering": {"r²SCAN": -0.399, "PBEsol": -0.389, "RPBE": -0.477}, "equal_mean_free_paths": {"r²SCAN": -0.357, "PBEsol": -0.358, "LAK": -0.35, "HSE06": -0.375}, "equal_relaxation_times": {"r²SCAN": -0.452, "PBEsol": -0.453, "LAK": -0.444, "HSE06": -0.472}}, "transverse_magnetoresistance_at_100_T_nm_percent": {"r²SCAN": 0.027, "PBEsol": 0.027, "LAK": 0.027, "HSE06": 0.028}}, "structure_in_r²SCAN": {"conventional_cell": {"lengths_A": [6.0971, 6.0971, 6.0971], "angles_deg": [90.0, 90.0, 90.0]}, "primitive_vectors_A": [[0.0, 3.0485, 3.0485], [3.0485, 0.0, 3.0485], [3.0485, 3.0485, 0.0]], "fractional_sites": [["Li", 0.75, 0.75, 0.75], ["Li", 0.5, 0.5, 0.5], ["Zn", 0.0, 0.0, 0.0], ["Zn", 0.25, 0.25, 0.25]]}, "notes_on_the_results": {"doubts": ["In HSE06 the program warned of a possible lower state, with a gap or unpaired spins, though true metals can get that warning too. None was searched for."]}, "run_times": ["r²SCAN relaxation of the crystal, with a search for lower electronic states, in our DFT code (4 atoms): 20 s on 32 vCPUs (Intel Xeon).", "r²SCAN Fermi sheets at 295 K, with their orbits in a magnetic field, in our DFT code (4 atoms): 101 s on 16 vCPUs (AMD EPYC).", "r²SCAN Fermi sheets at 0 K, with their orbits in a magnetic field, in our DFT code, 2 runs (4 atoms): 26 to 28 s each on 16 vCPUs (AMD EPYC, AMD EPYC 9755).", "PBEsol Fermi sheets at 295 K, with their orbits in a magnetic field, in our DFT code (4 atoms): 102 s on 16 vCPUs (AMD EPYC 9755).", "LAK Fermi sheets at 295 K, with their orbits in a magnetic field, in our DFT code (4 atoms): 56 s on 16 vCPUs (AMD EPYC).", "HSE06 Fermi sheets at 295 K, with their orbits in a magnetic field, in our DFT code (4 atoms): 103 s on 16 vCPUs (Intel Xeon).", "r²SCAN phonons and their Hall coefficient, in our DFT code (4 atoms): 364 s on 32 vCPUs (Intel Xeon).", "PBEsol relaxation of the crystal, with a search for lower electronic states, in our DFT code (4 atoms): 13 s on 32 vCPUs (Intel Xeon).", "PBEsol phonons and their Hall coefficient, in our DFT code (4 atoms): 172 s on 32 vCPUs (AMD EPYC).", "RPBE relaxation of the crystal, with a search for lower electronic states, in our DFT code (4 atoms): 19 s on 32 vCPUs (AMD EPYC 9755).", "RPBE phonons and their Hall coefficient, in our DFT code (4 atoms): 450 s on 32 vCPUs (Intel Xeon)."]}